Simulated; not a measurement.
{"formula": "Y2O3", "space_group": "Ia-3", "property": "a dopant's or impurity's charge states, levels and formation energy", "of": {"defect": "W on Y's site", "site": ["Y", "8a", 0, 0, 0]}, "series": ["Guests on Y's site in Y2O3 (Ia-3)", "W on Y's site in different crystals"], "results": {"r²SCAN": {"method": {"name": "r²SCAN supercell at one k-point, searched from several starting structures in PBEsol, corrected for its size, and set against HSE06's band edges, with the energies of the states that are stable or nearly so from a larger supercell of 160 atoms", "program": "VASP 6.6.1 for the supercells and the alignment of the band edges, and our DFT code for the host's permittivities, gap in HSE06 and competing phases, with our own scripts for the search, the relaxations and the size correction", "known_error": "As it's run here, against 33 measured levels of 4d and 5d metals on a site (21 in Si or Ge), this method was 0.18 eV off on average, or 14% of the gap (35% at worst), and mostly too high, where guessing mid-gap is 26% off. Any that it didn't find in the gap (5) count as at its edge. That passed our mark. The tests of the method as it's run here weren't blind: the calculation, and our rules for which values count, were refined after results on those cases had been seen, though nothing was fitted to them. Formation energies were checked only for 8 interstitial 3d metals in Si, and were 0.43 eV (16%) from measured ones on average, and mostly too low.", "formation_energies": "They are VASP's, all lowered by 0.32 eV, which is our DFT code's difference from it on single points at a charge of +2, each with its own elements. That is because VASP's PAW files here are lighter. At a charge of −1 the shifted energy still lies about 0.20 eV below our DFT code's. The codes' difference can change with the guest's valence and bonds, so at another charge most of that shift may not apply."}, "values": {"host_band_gap_in_HSE06_eV": 5.65, "stable_charges": [3, 2, 1, 0, -1], "transition_levels": [{"charges": "+3/+2", "above_valence_band_eV": 2.73, "below_conduction_band_eV": 2.92}, {"charges": "+2/+1", "above_valence_band_eV": 3.54, "below_conduction_band_eV": 2.11}, {"charges": "+1/0", "above_valence_band_eV": 4.04, "below_conduction_band_eV": 1.62}, {"charges": "0/-1", "above_valence_band_eV": 5.43, "below_conduction_band_eV": 0.22}], "formation_energy_with_fermi_level_at_valence_band_top_eV": {"+3": -7.77, "+2": -5.04, "+1": -1.5, "0": 2.54, "-1": 7.97}, "formation_energy_with_fermi_level_in_mid_gap_eV": 0.62, "growth_for_these_energies": {"favours_the_defect": "most", "chemical_potentials_from_elements_at_0_K_eV": {"W": 0.0, "Y": -4.26}, "in_equilibrium_with": ["elemental W", "solid Y₆WO₁₂ from the Materials Project"]}, "unpaired_electrons": {"+3": 0, "+2": 1, "+1": 2, "0": 3, "-1": 2}, "capture_of_a_carrier": {"charge_before": 3, "captures": "electron", "zero_phonon_line_eV": 2.92, "relaxation_energy_eV": 1.04, "mean_phonon_energy_meV": 79, "huang_rhys_factor": 13.1, "classical_barrier_to_nonradiative_capture_eV": 0.85, "emission_peak_if_radiative_eV": 1.88, "emission_width_at_300_K_eV": 0.71}}, "bader_charges": {"method": "Bader's partition of r²SCAN's density in our DFT code, on VASP's structures and spins, in units of e. They are usually much smaller than formal charges.", "by_the_cell's_charge": {"+3": {"guest": 3.17, "atom_that_it_replaces": 2.22, "nearest_neighbours": [{"element": "O", "count": 6, "mean_charge": -1.32, "in_the_perfect_crystal": -1.47}]}, "+2": {"guest": 2.8, "atom_that_it_replaces": 2.22, "nearest_neighbours": [{"element": "O", "count": 6, "mean_charge": -1.36, "in_the_perfect_crystal": -1.47}]}, "+1": {"guest": 2.39, "atom_that_it_replaces": 2.22, "nearest_neighbours": [{"element": "O", "count": 6, "mean_charge": -1.4, "in_the_perfect_crystal": -1.47}]}, "0": {"guest": 1.94, "atom_that_it_replaces": 2.22, "nearest_neighbours": [{"element": "O", "count": 6, "mean_charge": -1.43, "in_the_perfect_crystal": -1.47}]}, "−1": {"guest": 1.55, "atom_that_it_replaces": 2.22, "nearest_neighbours": [{"element": "O", "count": 6, "mean_charge": -1.43, "in_the_perfect_crystal": -1.47}]}}}, "second_code": {"method": "Our DFT code repeated the stable states in r²SCAN as single points on VASP's structures and spins, with its own PAW files and its own energies of the elements. It then searched each for a lower electronic state, with the spin free and the atoms held. The structures, the band edges, any change in a larger supercell and any hydrogen-like estimate are taken from the first calculation, so those aren't checked.", "levels_above_valence_band": {"(+3/+2)": {"VASP_eV": 2.73, "dft_eV": 2.87, "difference_as_percent_of_the_gap": 2.4}, "(+2/+1)": {"VASP_eV": 3.54, "dft_eV": 3.65, "difference_as_percent_of_the_gap": 1.9}, "(+1/0)": {"VASP_eV": 4.04, "dft_eV": 4.12, "difference_as_percent_of_the_gap": 1.4}, "(0/−1)": {"VASP_eV": 5.43, "dft_eV": 5.44, "difference_as_percent_of_the_gap": 0.1}}, "formation_energy_from_the_elements_in_mid_gap": {"VASP_eV": 5.2, "dft_eV": 4.88, "difference_as_percent": -6.2}, "search_by_charge": {"+3": "It found no state more than 0.05 eV lower.", "+2": "It found no state more than 0.05 eV lower.", "+1": "It found no state more than 0.05 eV lower.", "0": "It found no state more than 0.05 eV lower.", "−1": "It found no state more than 0.05 eV lower."}}, "g0w0": {"method": "Our DFT code ran G₀W₀ from r²SCAN, without spin–orbit coupling, on the host's own cell, with a k-mesh of 2×2×2, and on the defect's closed shells, with the supercell's 80 sites and one k-point. A closed shell's quasiparticle gives the level with the atoms held, and our own code corrects that for the cell's size, taking its charge as a point. VASP's energy of the relaxation that follows is added where an electron leaves, and subtracted where one arrives. A level that takes several electrons at once is the mean of its steps. These levels weren't converged in the cell's size or checked against measurements, and a d or f level can depend strongly on the functional from which G₀W₀ starts.", "host's_gap_eV": 6.19, "levels": {"(+3/+2)": {"r²SCAN's_level_as_percent_of_HSE06's_gap": 48, "G₀W₀'s_level_above_its_valence_band_eV": 2.93, "as_percent_of_its_gap": 47, "steps": [{"from_charge": 3, "to_charge": 2, "G₀W₀'s_level_with_the_atoms_held_eV": 4.0, "r²SCAN's_relaxation_energy_eV": 1.04, "change_in_a_larger_supercell_eV": -0.03}]}}}}, "HSE06": {"method": {"name": "HSE06 supercell at one k-point, with the atoms relaxed from where r²SCAN left them after a search in PBEsol, and corrected for its size, with r²SCAN's changes of energy in a larger supercell of 160 atoms", "program": "Our DFT code, after the semilocal runs in VASP 6.6.1, with our own scripts for the search, the relaxations and the size correction", "known_error": "As it's run here, against 33 measured levels of 4d and 5d metals on a site (21 in Si or Ge), this method was 0.12 eV off on average, or 10% of the gap (32% at worst), and mostly too high, where guessing mid-gap is 26% off. Any that it didn't find in the gap (6) count as at its edge. That passed our mark. The tests of the method as it's run here weren't blind: the calculation, and our rules for which values count, were refined after results on those cases had been seen, though nothing was fitted to them."}, "values": {"host_band_gap_eV": 5.65, "stable_charges": [3, 2, 1, 0, -1], "transition_levels": [{"charges": "+3/+2", "above_valence_band_eV": 2.73, "below_conduction_band_eV": 2.92}, {"charges": "+2/+1", "above_valence_band_eV": 3.54, "below_conduction_band_eV": 2.12}, {"charges": "+1/0", "above_valence_band_eV": 4.08, "below_conduction_band_eV": 1.57}, {"charges": "0/-1", "above_valence_band_eV": 5.55, "below_conduction_band_eV": 0.11}], "capture_of_a_carrier": {"charge_before": 3, "captures": "electron", "zero_phonon_line_eV": 2.92, "relaxation_energy_eV": 1.14, "mean_phonon_energy_meV": 81, "huang_rhys_factor": 14.0, "classical_barrier_to_nonradiative_capture_eV": 0.7, "emission_peak_if_radiative_eV": 1.79, "emission_width_at_300_K_eV": 0.75}}}, "DD-RSH-CAM": {"method": {"name": "DD-RSH-CAM supercell at one k-point, with the atoms relaxed from where r²SCAN left them after a search in PBEsol, and corrected for its size, with r²SCAN's changes of energy in a larger supercell of 160 atoms", "program": "Our DFT code, after the semilocal runs in VASP 6.6.1, with our own scripts for the search, the relaxations and the size correction", "known_error": "As it's run here, against 31 measured levels of 4d and 5d metals on a site (21 in Si or Ge), this method was 0.17 eV off on average, or 13% of the gap (32% at worst), and mostly too high, where guessing mid-gap is 25% off. Any that it didn't find in the gap (6) count as at its edge. That passed our mark. It gave no value for 2 more. The tests of the method as it's run here weren't blind: the calculation, and our rules for which values count, were refined after results on those cases had been seen, though nothing was fitted to them."}, "values": {"host_band_gap_eV": 7.08, "stable_charges": [3, 2, 1, 0, -1], "transition_levels": [{"charges": "+3/+2", "above_valence_band_eV": 3.57, "below_conduction_band_eV": 3.51}, {"charges": "+2/+1", "above_valence_band_eV": 4.36, "below_conduction_band_eV": 2.73}, {"charges": "+1/0", "above_valence_band_eV": 4.95, "below_conduction_band_eV": 2.13}, {"charges": "0/-1", "above_valence_band_eV": 6.65, "below_conduction_band_eV": 0.43}], "capture_of_a_carrier": {"charge_before": 2, "captures": "hole", "zero_phonon_line_eV": 3.57, "relaxation_energy_eV": 1.25, "mean_phonon_energy_meV": 77, "huang_rhys_factor": 16.2, "classical_barrier_to_nonradiative_capture_eV": 1.07, "emission_peak_if_radiative_eV": 2.32, "emission_width_at_300_K_eV": 0.77}}}}, "agreement": "The functionals r²SCAN, HSE06 and DD-RSH-CAM agree that this defect can turn positive (a donor level) or negative (an acceptor level), and that it is stable at a charge of +3, +2, +1, 0 and −1. A level counts here however deep it is, and needn't dope the crystal. Of the levels that can be compared, (0/−1) differs most: r²SCAN, HSE06 and DD-RSH-CAM put it 96%, 98% and 94% of the way up their gaps, and differ by 4% of the gap. These results aren't independent: the hybrids start from r²SCAN's structures and spins, or from each other's, and try no other charge, and r²SCAN takes HSE06's band edges.", "formation_energy_from_the_elements_in_mid_gap": {"about": "The guest comes from its element at 0 K, and any atom that it replaces returns to its own, so no compound limits their chemical potentials. The Fermi level is in the middle of HSE06's gap, and each method has its own lowest charge there. The elements have r²SCAN's structures and magnetic orders in each method, but for weak moments and moves worth under 0.05 eV, and any change that r²SCAN found in a larger supercell is added in each. Unless it's noted otherwise, the r²SCAN and rev-vdW-DF2 values are VASP's, shifted by our DFT code's difference from it on single points in r²SCAN. The HSE06 value comes from the same code and supercells as its levels, with no dispersion forces. The rev-vdW-DF2 value comes from single points in VASP on r²SCAN's structures and spins, at each charge within 0.5 eV of the lowest in r²SCAN. HSE06's and rev-vdW-DF2's formation energies haven't been checked against measurements. HSE06's value rests on elemental W and Y, and a hybrid is poorly suited to a metal with partly filled d bands. The shift of VASP's values is 0.32 eV downwards.", "r²SCAN": {"program": "VASP, shifted towards our DFT code", "charge": 2, "energy_eV": 4.88}, "HSE06": {"program": "our DFT code", "charge": 2, "energy_eV": 4.95, "by_charge_with_fermi_level_at_valence_band_top_eV": {"+3": -3.44, "+2": -0.71, "+1": 2.83, "0": 6.91, "−1": 12.46}}, "rev-vdW-DF2": {"program": "VASP, shifted towards our DFT code", "charge": 2, "energy_eV": 5.0}, "agreement": {"on_the_sign": "they agree", "spread_eV": 0.12, "spread_as_percent_of_the_mean_size": 2}}, "explaining_quantities": {"about": "These are for the first supercell, and the charges that came out stable, except those whose energy is only an estimate. Each functional relaxes from the last one's structure, and stops once it's predicted to gain under 8 meV more (16 in r²SCAN, after its first step), so distances may be a few hundredths of an Å off its own minimum, or still the last one's. One k-point can split bonds that should be equal, by as much as 6% for a soft centre in a narrow gap, and so a splitting of that size doesn't show a real distortion. A guest's move off its site may be false too. Orbitals are Kohn–Sham ones at the supercell's one k-point, which misses the band edges, and count from that functional's own valence-band top with no correction for the cell's charge, so they aren't transition levels. The nearest atoms needn't all be bonded.", "host_band_edges_on_r²SCAN's_structure_with_the_mean_potentials_aligned": {"r²SCAN": {"valence_band_top_eV": 0.0, "conduction_band_bottom_eV": 4.67}, "HSE06": {"valence_band_top_eV": -0.74, "conduction_band_bottom_eV": 4.92}}, "host_static_permittivity_in_r²SCAN_principal_values": [12.8, 12.8, 12.8], "r²SCAN": {"moments_and_shares": "within VASP's atomic spheres", "nearest_atoms_of_the_replaced_atom_Å": {"O": [2.28, 2.28, 2.28, 2.28, 2.28, 2.28]}, "by_charge": {"+3": {"nearest_atoms_Å": {"O": [1.95, 1.95, 1.95, 1.95, 1.95, 1.95]}, "guest_off_its_site_Å": 0.0, "largest_move_of_a_host_atom_Å": 0.38, "the_cell's_moment_μB": 0, "highest_filled_orbital": {"eV": -0.13, "percent_on_the_guest": 0}, "lowest_empty_orbital": {"eV": 2.92, "percent_on_the_guest": 72}}, "+2": {"no_atom_moved_in_this_functional": true, "nearest_atoms_Å": {"O": [2.02, 2.02, 2.02, 2.02, 2.02, 2.02]}, "guest_off_its_site_Å": 0.0, "largest_move_of_a_host_atom_Å": 0.28, "the_cell's_moment_μB": 1, "moment_on_the_guest_μB": 0.82, "highest_filled_orbital": {"eV": 2.4, "percent_on_the_guest": 71}, "lowest_empty_orbital": {"eV": 3.32, "percent_on_the_guest": 75}}, "+1": {"nearest_atoms_Å": {"O": [2.07, 2.07, 2.08, 2.08, 2.13, 2.13]}, "guest_off_its_site_Å": 0.0, "largest_move_of_a_host_atom_Å": 0.23, "the_cell's_moment_μB": 2, "moment_on_the_guest_μB": 1.68, "highest_filled_orbital": {"eV": 3.01, "percent_on_the_guest": 75}, "lowest_empty_orbital": {"eV": 3.6, "percent_on_the_guest": 77}}, "0": {"no_atom_moved_in_this_functional": true, "nearest_atoms_Å": {"O": [2.18, 2.18, 2.18, 2.18, 2.18, 2.18]}, "guest_off_its_site_Å": 0.0, "largest_move_of_a_host_atom_Å": 0.11, "the_cell's_moment_μB": 3, "moment_on_the_guest_μB": 2.48, "highest_filled_orbital": {"eV": 3.31, "percent_on_the_guest": 78}, "lowest_empty_orbital": {"eV": 4.91, "percent_on_the_guest": 3}}, "-1": {"nearest_atoms_Å": {"O": [2.18, 2.18, 2.18, 2.26, 2.26, 2.26]}, "guest_off_its_site_Å": 0.23, "largest_move_of_a_host_atom_Å": 0.17, "the_cell's_moment_μB": 2, "moment_on_the_guest_μB": 2.13, "highest_filled_orbital": {"eV": 3.82, "percent_on_the_guest": 36}, "lowest_empty_orbital": {"eV": 4.91, "percent_on_the_guest": 4}}}}, "HSE06": {"moments_and_shares": "Hirshfeld's and Voronoi's, in our DFT code", "nearest_atoms_of_the_replaced_atom_Å": {"O": [2.28, 2.28, 2.28, 2.28, 2.28, 2.28]}, "by_charge": {"+3": {"nearest_atoms_Å": {"O": [1.94, 1.94, 1.94, 1.94, 1.94, 1.94]}, "guest_off_its_site_Å": 0.0, "largest_move_of_a_host_atom_Å": 0.39, "the_cell's_moment_μB": 0, "highest_filled_orbital": {"eV": -0.13, "percent_on_the_guest": 0}, "lowest_empty_orbital": {"eV": 4.25, "percent_on_the_guest": 57}}, "+2": {"nearest_atoms_Å": {"O": [2.01, 2.01, 2.01, 2.01, 2.01, 2.01]}, "guest_off_its_site_Å": 0.0, "largest_move_of_a_host_atom_Å": 0.29, "the_cell's_moment_μB": 1, "moment_on_the_guest_μB": 0.76, "highest_filled_orbital": {"eV": 2.64, "percent_on_the_guest": 58}, "lowest_empty_orbital": {"eV": 4.79, "percent_on_the_guest": 60}}, "+1": {"nearest_atoms_Å": {"O": [2.06, 2.07, 2.07, 2.07, 2.14, 2.14]}, "guest_off_its_site_Å": 0.0, "largest_move_of_a_host_atom_Å": 0.23, "the_cell's_moment_μB": 2, "moment_on_the_guest_μB": 1.56, "highest_filled_orbital": {"eV": 3.12, "percent_on_the_guest": 62}, "lowest_empty_orbital": {"eV": 5.04, "percent_on_the_guest": 61}}, "0": {"nearest_atoms_Å": {"O": [2.19, 2.19, 2.19, 2.19, 2.19, 2.19]}, "guest_off_its_site_Å": 0.0, "largest_move_of_a_host_atom_Å": 0.1, "the_cell's_moment_μB": 3, "moment_on_the_guest_μB": 2.37, "highest_filled_orbital": {"eV": 3.39, "percent_on_the_guest": 66}, "lowest_empty_orbital": {"eV": 5.96, "percent_on_the_guest": 1}}, "-1": {"nearest_atoms_Å": {"O": [2.18, 2.18, 2.18, 2.26, 2.26, 2.26]}, "guest_off_its_site_Å": 0.19, "largest_move_of_a_host_atom_Å": 0.17, "the_cell's_moment_μB": 2, "moment_on_the_guest_μB": 2.1, "highest_filled_orbital": {"eV": 4.47, "percent_on_the_guest": 20}, "lowest_empty_orbital": {"eV": 5.93, "percent_on_the_guest": 1}}}}, "DD-RSH-CAM": {"moments_and_shares": "Hirshfeld's and Voronoi's, in our DFT code", "nearest_atoms_of_the_replaced_atom_Å": {"O": [2.28, 2.28, 2.28, 2.28, 2.28, 2.28]}, "by_charge": {"+3": {"nearest_atoms_Å": {"O": [1.93, 1.93, 1.93, 1.93, 1.93, 1.93]}, "guest_off_its_site_Å": 0.0, "largest_move_of_a_host_atom_Å": 0.39, "the_cell's_moment_μB": 0, "highest_filled_orbital": {"eV": -0.13, "percent_on_the_guest": 0}, "lowest_empty_orbital": {"eV": 5.83, "percent_on_the_guest": 58}}, "+2": {"nearest_atoms_Å": {"O": [2.0, 2.0, 2.0, 2.0, 2.0, 2.0]}, "guest_off_its_site_Å": 0.0, "largest_move_of_a_host_atom_Å": 0.3, "the_cell's_moment_μB": 1, "moment_on_the_guest_μB": 0.77, "highest_filled_orbital": {"eV": 2.5, "percent_on_the_guest": 58}, "lowest_empty_orbital": {"eV": 6.38, "percent_on_the_guest": 60}}, "+1": {"nearest_atoms_Å": {"O": [2.06, 2.06, 2.06, 2.06, 2.13, 2.14]}, "guest_off_its_site_Å": 0.0, "largest_move_of_a_host_atom_Å": 0.24, "the_cell's_moment_μB": 2, "moment_on_the_guest_μB": 1.6, "highest_filled_orbital": {"eV": 3.13, "percent_on_the_guest": 63}, "lowest_empty_orbital": {"eV": 6.76, "percent_on_the_guest": 60}}, "0": {"nearest_atoms_Å": {"O": [2.19, 2.19, 2.19, 2.19, 2.19, 2.19]}, "guest_off_its_site_Å": 0.0, "largest_move_of_a_host_atom_Å": 0.09, "the_cell's_moment_μB": 3, "moment_on_the_guest_μB": 2.43, "highest_filled_orbital": {"eV": 3.39, "percent_on_the_guest": 67}, "lowest_empty_orbital": {"eV": 7.42, "percent_on_the_guest": 1}}, "-1": {"nearest_atoms_Å": {"O": [2.18, 2.18, 2.18, 2.23, 2.23, 2.23]}, "guest_off_its_site_Å": 0.12, "largest_move_of_a_host_atom_Å": 0.18, "the_cell's_moment_μB": 2, "moment_on_the_guest_μB": 2.29, "highest_filled_orbital": {"eV": 5.08, "percent_on_the_guest": 10}, "lowest_empty_orbital": {"eV": 7.41, "percent_on_the_guest": 1}}}}}, "structure": {"host": {"relaxed_in": "r²SCAN", "relaxed_by": "our DFT code", "cell": {"a": 10.609}, "sites": [["Y", "8a", 0, 0, 0], ["Y", "24d", 0.2826, 0, 0.25], ["O", "48e", 0.0983, 0.1408, 0.6299]], "starting_structure": "a measured one from the Crystallography Open Database"}, "defect_in_r²SCAN": {"supercell_vectors_Å": [[0.0, 0.0, -10.609], [0.0, 10.609, 0.0], [10.609, 0.0, 0.0]], "the_16_nearest_atoms_from_the_guest_by_charge_Å": {"+3": [["O", -1.24, 0.75, -1.3], ["O", -0.75, 1.3, 1.24], ["O", 1.3, 1.24, -0.76], ["O", 0.76, -1.3, -1.24], ["O", -1.3, -1.24, 0.76], ["O", 1.24, -0.76, 1.3], ["Y", -2.3, -0.02, 2.67], ["Y", -2.67, 2.3, 0.02], ["Y", 0.02, -2.67, 2.3], ["Y", -0.02, 2.67, -2.3], ["Y", 2.3, 0.02, -2.68], ["Y", 2.68, -2.3, -0.02], ["Y", -2.67, -3.01, -0.06], ["Y", 0.06, 2.67, 3.01], ["Y", -3.01, -0.06, -2.67], ["Y", 2.68, 3.01, 0.06]], "+2": [["O", 0.85, -1.33, -1.26], ["O", -0.85, 1.33, 1.26], ["O", -1.26, 0.85, -1.33], ["O", 1.26, -0.85, 1.33], ["O", 1.33, 1.26, -0.85], ["O", -1.33, -1.26, 0.85], ["Y", -2.29, -0.02, 2.66], ["Y", -2.66, 2.29, 0.02], ["Y", 2.29, 0.02, -2.66], ["Y", 2.66, -2.29, -0.02], ["Y", 0.02, -2.66, 2.29], ["Y", -0.02, 2.66, -2.29], ["Y", 3.0, 0.05, 2.66], ["Y", -3.0, -0.05, -2.66], ["Y", 2.66, 3.0, 0.05], ["Y", -2.66, -3.0, -0.05]], "+1": [["O", 1.37, 1.28, -0.88], ["O", -1.38, -1.28, 0.88], ["O", 1.31, -0.9, 1.35], ["O", -1.31, 0.9, -1.35], ["O", -0.94, 1.39, 1.3], ["O", 0.94, -1.4, -1.3], ["Y", -0.03, 2.62, -2.26], ["Y", 0.02, -2.63, 2.26], ["Y", 2.27, 0.0, -2.64], ["Y", -2.27, -0.01, 2.64], ["Y", 2.64, -2.29, -0.03], ["Y", -2.65, 2.29, 0.02], ["Y", -0.02, -2.64, -2.98], ["Y", 0.02, 2.64, 2.98], ["Y", 2.99, 0.03, 2.65], ["Y", -2.99, -0.03, -2.65]], "0": [["O", 0.97, -1.43, -1.33], ["O", -0.97, 1.43, 1.33], ["O", -1.33, 0.98, -1.42], ["O", 1.33, -0.97, 1.42], ["O", -1.42, -1.33, 0.97], ["O", 1.42, 1.33, -0.97], ["Y", -2.62, 2.27, 0.01], ["Y", 2.27, 0.01, -2.63], ["Y", -2.27, -0.01, 2.63], ["Y", 2.63, -2.27, -0.01], ["Y", 0.01, -2.63, 2.27], ["Y", -0.01, 2.63, -2.27], ["Y", 2.98, 0.02, 2.63], ["Y", -2.98, -0.02, -2.63], ["Y", -2.63, -2.98, -0.02], ["Y", -0.02, -2.63, -2.98]], "-1": [["O", 1.22, -1.22, 1.34], ["O", 1.34, 1.22, -1.22], ["O", -1.22, 1.34, 1.22], ["O", 0.86, -1.52, -1.44], ["O", -1.44, 0.86, -1.52], ["O", -1.52, -1.44, 0.86], ["Y", 2.49, -2.41, -0.14], ["Y", -0.14, 2.49, -2.41], ["Y", -2.41, -0.14, 2.49], ["Y", 2.15, -0.13, -2.77], ["Y", -2.77, 2.15, -0.13], ["Y", -0.13, -2.77, 2.15], ["Y", 2.78, -0.03, 2.41], ["Y", 2.41, 2.78, -0.03], ["Y", -0.03, 2.41, 2.78], ["O", 3.79, 1.26, 0.86]]}}}, "notes": {"on all the methods": ["Charges from +3 to −1 were calculated, in a supercell of 80 atoms whose images lie 10.6 Å apart. There, at one mean-value k-point, away from Γ, VASP relaxed 93 defect structures with PBEsol, and then, with r²SCAN, the best at each charge that the defect held. A relaxation stops, often at its first step in the second functional, once it is predicted to gain under 4 meV more in the first or 8 meV in the second (16 after its first step), and that gain is counted. One that runs out of steps may have up to 50 meV left. The size correction (after Kumagai and Oba) uses a static permittivity of 12.8. Of the structures in PBEsol, 28 began from random distortions on the reported site, at charges of +3, +2, +1, 0 and −1. Where PBEsol left other forms near the best there, the lowest few were relaxed in r²SCAN too. That stage found no clearly lower state that is counted. Each of two sites of Y had its own search through the charges. The numbers here are for the site Y1, on which the defect costs least in r²SCAN, to within 0.05 eV, at a charge of 0.", "The levels on the other site are only for information, and are from r²SCAN's energies in the first supercell, counted from HSE06's valence-band top. On Y2 it costs 0.12 eV less in mid-gap, and has (+3/+2) at 2.99 eV; (+2/+1) at 3.61 eV; (+1/0) at 4.42 eV; (0/−1) at 4.70 eV; (−1/−2) at 5.36 eV.", "Only the nearest neighbours are listed, so longer bonds may be left out.", "An element's sites are numbered in the order in which the structure lists them.", "Every value leaves out spin–orbit coupling, which in r²SCAN hardly changes the host's gap. It is strong in the 5d shell of W, so any level or spin that involves that shell is less sure.", "The host was relaxed with its symmetry kept. On a coarser k-mesh that both codes took, VASP's gap with the supercell's PAW files differs from our DFT code's in HSE06 by −0.007 eV (−0.1%), and in DD-RSH-CAM by −0.018 eV (−0.3%).", "DD-RSH-CAM's share of exact exchange comes from the electronic permittivity in r²SCAN, and wasn't made self-consistent. Fitted to the screening in the random-phase approximation on r²SCAN's bands, its inverse range is 1.37 Å⁻¹.", "The search can still miss a lower structure. In 91 settled defects of a random sample, twelve further random starting structures at each charge that they held lowered the least energy at some Fermi level by over 0.1 eV in 11, in r²SCAN's first supercell. The median of those falls was 0.4 eV (17% of the gap), and the largest 1.9 eV. Counting unstable charges too, 27 of 424 states fell by over 0.1 eV. This record's values include no such further random structures.", "To scale any error here, 0.1 eV is 1.8% of this crystal's gap in HSE06. The tests and other runs of ours that the methods' notes cite mostly used earlier builds of the programs."], "on r²SCAN": ["Aligned by the mean electrostatic potential, HSE06's valence-band top lies 0.74 eV below r²SCAN's, and its conduction-band bottom 0.24 eV above r²SCAN's, whose gap is 4.67 eV with the supercell's settings. Unless it is said below, a deep level stays put while those edges move, so its depth changes by that edge's shift.", "With r²SCAN, VASP also relaxed the states that are stable or nearly so in a larger supercell, of 160 atoms whose images lie 15.0 Å apart, and corrected them likewise. That changed their energies by +0.03 eV at +3, 0.00 eV at +2, 0.00 eV at +1, +0.01 eV at 0 and +0.03 eV at −1. The results include those changes, while the structures and the relaxation that follows a capture are the first cell's. Any other charge takes the change of the nearest one that was repeated. Counting from the valence-band top, the first cell alone gave (+3/+2) at 2.76 eV; (+2/+1) at 3.54 eV; (+1/0) at 4.03 eV; (0/−1) at 5.41 eV.", "At a charge of +3, it has 6 O at 1.95 Å, where Y had 6 O at 2.28 Å. At a charge of +2, with one unpaired electron and 84% of the atoms' spin on one W, it has 6 O at 2.02 Å, where Y had 6 O at 2.28 Å. At a charge of +1, with two unpaired electrons and 87% of the atoms' spin on one W, it has 6 O at 2.07 to 2.13 Å, where Y had 6 O at 2.28 Å. At a charge of 0, with three unpaired electrons and 89% of the atoms' spin on one W, it has 6 O at 2.18 Å, where Y had 6 O at 2.28 Å. At a charge of −1, with two unpaired electrons and 83% of the atoms' spin on one W, it has 6 O at 2.18 to 2.26 Å, where Y had 6 O at 2.28 Å.", "At a charge of +3 the defect can capture an electron from the conduction-band bottom, which frees 2.92 eV. The atoms then move, by 1.3 amu^½ Å in mass-weighted distance, and give 1.04 eV to phonons, so the emission peaks at 1.88 eV. Of that relaxation, 0.34 eV is the correction for the cell's size, mostly for the ions' polarisation beyond it. The motion and its forces are only those within the cell. By the forces that set off that motion, the phonons' mean energy is 79 meV, and so the Huang–Rhys factor is 13. That makes the band 0.68 eV wide at half its height in the cold, and 0.71 eV at 300 K. The two states' parabolas cross 0.85 eV up, which is the classical barrier to capture without light. Any error in HSE06's gap passes into these energies. Stiff modes rule the phonons' mean energy, so the Huang–Rhys factor is a lower bound. This isn't the light of a transition within W's own d or f shells, which wasn't calculated. The electron is taken from its band's edge, though by this method it first traps itself in this crystal, by perhaps 0.41 eV, which would lower the zero-phonon line by as much. In our tests of an earlier version of this method in GaN, emission peaks were 0.15 to 0.9 eV too low, or 4 to 26% of its gap.", "Where W has a partly filled d or f shell, its levels are less sure, since r²SCAN misplaces such a shell.", "O₂ is taken as no richer than at 1000 K and 1 bar, and all else is at 0 K. With the Fermi level less than 2.59 eV above the valence-band top its energy is below zero, so it would form until it had pushed the Fermi level back.", "The level (0/−1) lies inside r²SCAN's own conduction band, and would leave the gap if it moved with that edge to HSE06's. By this method, the last electron at a charge of −1 is bound hardly more deeply, if at all, than one that traps itself in the perfect crystal, which gains perhaps 0.41 eV with its self-interaction avoided. So it may belong or pass to the host, and that charge may not be stable. HSE06 often makes so wide a gap too narrow, by a few tenths of an eV or, in the widest, by over 2 eV, so levels may lie further from one edge or both than is given, and one just inside the true gap may be missed. The edges' error also passes into the formation energies of charged states, and of those with a shallow or localised carrier.", "The chemical potentials rest on energies at 0 K in r²SCAN, by our DFT code, of the elements, the host and any competing phases, each relaxed within its symmetry and searched for lower magnetic states in small cells. Those phases were picked from lists of known and predicted crystals by earlier calculations and learned potentials' estimates, so one may have been missed. Unmeasured cells that seem to be only the host with a little of the guest weren't counted."], "on HSE06": ["Our DFT code then relaxed the perfect cell and five of the defect's structures in HSE06, on the same lattice. The perfect cell's atoms hardly moved. The valence-band top and the gap of 5.65 eV are HSE06's by our DFT code for the crystal's own cell, whose atoms were relaxed likewise, but on a k-mesh and with its symmetry kept. That hardly changed the gap.", "At each structure's end our DFT code searched for a lower electronic state, with the net spin free. The atoms were held in that search, so it can miss a state that is lower only once they have moved. For the states that count it found none more than 0.03 eV lower.", "With r²SCAN, VASP also relaxed the states that are stable or nearly so in a larger supercell, of 160 atoms whose images lie 15.0 Å apart, and corrected them likewise. That changed their energies by +0.03 eV at +3, 0.00 eV at +2, 0.00 eV at +1, +0.01 eV at 0 and +0.03 eV at −1. HSE06 wasn't run in that cell, and its energies at those charges are given the same changes. Any other charge takes the change of the nearest one that was repeated.", "As the Fermi level rises through the gap, the defect's charge goes from +3 to +2, then +1, then 0, then −1. (+3/+2) lies 2.73 eV above the valence-band top and 2.92 eV below the conduction-band bottom. (+2/+1) lies 3.54 eV above the valence-band top and 2.12 eV below the conduction-band bottom. (+1/0) lies 4.08 eV above the valence-band top and 1.57 eV below the conduction-band bottom. (0/−1) lies 5.55 eV above the valence-band top and 0.11 eV below the conduction-band bottom.", "Counting from the valence-band top, the study from r²SCAN's energies, in the same gap, has (+3/+2) at 2.73 eV; (+2/+1) at 3.54 eV; (+1/0) at 4.03 eV; (0/−1) at 5.43 eV.", "At a charge of +3, it has 6 O at 1.94 Å, where Y had 6 O at 2.28 Å. At a charge of +2, with one unpaired electron and 75% of the atoms' spin on one W, it has 6 O at 2.01 Å, where Y had 6 O at 2.28 Å. At a charge of +1, with two unpaired electrons and 78% of the atoms' spin on one W, it has 6 O at 2.06 to 2.14 Å, where Y had 6 O at 2.28 Å. At a charge of 0, with three unpaired electrons and 79% of the atoms' spin on one W, it has 6 O at 2.19 Å, where Y had 6 O at 2.28 Å. At a charge of −1, with two unpaired electrons and 70% of the atoms' spin on one W, it has 6 O at 2.18 to 2.26 Å, where Y had 6 O at 2.28 Å.", "The defect's own relaxation in HSE06 gained 0.02 eV at +3, 0.01 eV at +2, 0.02 eV at +1, 0.01 eV at 0 and 0.01 eV at −1.", "At a charge of +3 the defect can capture an electron from the conduction-band bottom, which frees 2.92 eV. The atoms then move, by 1.4 amu^½ Å in mass-weighted distance, and give 1.14 eV to phonons, so the emission peaks at 1.79 eV. Of that relaxation, 0.36 eV is the correction for the cell's size, mostly for the ions' polarisation beyond it. The motion and its forces are only those within the cell. By the forces that set off that motion, the phonons' mean energy is 81 meV, and so the Huang–Rhys factor is 14. That makes the band 0.71 eV wide at half its height in the cold, and 0.75 eV at 300 K. The two states' parabolas cross 0.70 eV up, which is the classical barrier to capture without light. Any error in HSE06's gap passes into these energies. Stiff modes rule the phonons' mean energy, so the Huang–Rhys factor is a lower bound. This isn't the light of a transition within W's own d or f shells, which wasn't calculated. This hybrid's light, as it's calculated here, wasn't checked against measurement.", "Where W has a partly filled d or f shell, its levels are less sure, since its starting structures and spins come from semilocal functionals, and a hybrid too can misplace such a shell.", "The level (0/−1) lies so near the conduction-band bottom that the charge −1 may not be stable. In the study in r²SCAN, the last electron at a charge of −1 is bound hardly more deeply, if at all, than one that traps itself in the perfect crystal, which gains perhaps 0.41 eV with its self-interaction avoided. So it may belong or pass to the host, and that charge may not be stable. HSE06 often makes so wide a gap too narrow, by a few tenths of an eV or, in the widest, by over 2 eV, so levels may lie further from one edge or both than is given, and one just inside the true gap may be missed."], "on DD-RSH-CAM": ["Our DFT code then relaxed the perfect cell and five of the defect's structures in DD-RSH-CAM, on the same lattice. The perfect cell's atoms moved by up to 0.01 Å, which gained 0.03 eV, and the defect's structures were given the same moves beforehand. The valence-band top and the gap of 7.08 eV are DD-RSH-CAM's by our DFT code for the crystal's own cell, whose atoms were relaxed likewise, but on a k-mesh and with its symmetry kept. That hardly changed the gap. DD-RSH-CAM's share of exact exchange falls from 100% at short range to 27% at long range, which is the inverse of the crystal's electronic permittivity, and is half way between at 0.3 Å.", "At each structure's end our DFT code searched for a lower electronic state, with the net spin free. The atoms were held in that search, so it can miss a state that is lower only once they have moved. For the states that count it found none more than 0.03 eV lower.", "With r²SCAN, VASP also relaxed the states that are stable or nearly so in a larger supercell, of 160 atoms whose images lie 15.0 Å apart, and corrected them likewise. That changed their energies by +0.03 eV at +3, 0.00 eV at +2, 0.00 eV at +1, +0.01 eV at 0 and +0.03 eV at −1. DD-RSH-CAM wasn't run in that cell, and its energies at those charges are given the same changes. Any other charge takes the change of the nearest one that was repeated.", "As the Fermi level rises through the gap, the defect's charge goes from +3 to +2, then +1, then 0, then −1. (+3/+2) lies 3.57 eV above the valence-band top and 3.51 eV below the conduction-band bottom. (+2/+1) lies 4.36 eV above the valence-band top and 2.73 eV below the conduction-band bottom. (+1/0) lies 4.95 eV above the valence-band top and 2.13 eV below the conduction-band bottom. (0/−1) lies 6.65 eV above the valence-band top and 0.43 eV below the conduction-band bottom.", "Counting from the valence-band top, the study from r²SCAN's energies, in HSE06's gap of 5.7 eV, has (+3/+2) at 2.73 eV; (+2/+1) at 3.54 eV; (+1/0) at 4.03 eV; (0/−1) at 5.43 eV. That puts (+3/+2) 2.92 eV, (+2/+1) 2.11 eV, (+1/0) 1.62 eV and (0/−1) 0.22 eV below HSE06's conduction-band bottom.", "At a charge of +3, it has 6 O at 1.93 Å, where Y had 6 O at 2.28 Å. At a charge of +2, with one unpaired electron and 77% of the atoms' spin on one W, it has 6 O at 2.00 Å, where Y had 6 O at 2.28 Å. At a charge of +1, with two unpaired electrons and 80% of the atoms' spin on one W, it has 6 O at 2.06 to 2.14 Å, where Y had 6 O at 2.28 Å. At a charge of 0, with three unpaired electrons and 81% of the atoms' spin on one W, it has 6 O at 2.19 Å, where Y had 6 O at 2.28 Å. At a charge of −1, with two unpaired electrons and 68% of the atoms' spin on one W, it has 6 O at 2.18 to 2.23 Å, where Y had 6 O at 2.28 Å.", "The defect's own relaxation in DD-RSH-CAM gained 0.07 eV at +3, 0.04 eV at +2, 0.02 eV at +1, 0.01 eV at 0 and 0.06 eV at −1.", "At a charge of +2 the defect can capture a hole from the valence-band top, which frees 3.57 eV. The atoms then move, by 1.5 amu^½ Å in mass-weighted distance, and give 1.25 eV to phonons, so the emission peaks at 2.32 eV. Of that relaxation, 0.38 eV is the correction for the cell's size, mostly for the ions' polarisation beyond it. The motion and its forces are only those within the cell. By the forces that set off that motion, the phonons' mean energy is 77 meV, and so the Huang–Rhys factor is 16. That makes the band 0.73 eV wide at half its height in the cold, and 0.77 eV at 300 K. The two states' parabolas cross 1.1 eV up, which is the classical barrier to capture without light. Any error in DD-RSH-CAM's gap passes into these energies. Stiff modes rule the phonons' mean energy, so the Huang–Rhys factor is a lower bound. This isn't the light of a transition within W's own d or f shells, which wasn't calculated. This hybrid's light, as it's calculated here, wasn't checked against measurement.", "Where W has a partly filled d or f shell, its levels are less sure, since its starting structures and spins come from semilocal functionals, and a hybrid too can misplace such a shell.", "In the study in r²SCAN, the last electron at a charge of −1 is bound hardly more deeply, if at all, than one that traps itself in the perfect crystal, which gains perhaps 0.41 eV with its self-interaction avoided. So it may belong or pass to the host, and that charge may not be stable. In our tests on oxides of Zn, Cd or main-group metals, DD-RSH-CAM's gap was usually wider than the measured one, in nine of them by 0.7 eV on average. So this gap may be too wide, and levels may lie nearer one edge or both than is given."]}, "run_times": ["HSE06 single point, with a search for lower states, in our DFT code, 2 runs (80 atoms): 388 to 1,535 s each on 8 vCPUs (AMD EPYC, Intel Xeon).", "HSE06 relaxation, with a search for lower states, in our DFT code, 6 runs (80 atoms): 232 to 3,456 s each on 8 vCPUs (AMD EPYC, Intel Xeon).", "HSE06 band edges of the host in our DFT code (40 atoms): 54 s on 16 vCPUs (AMD EPYC).", "HSE06 relaxation of the host's own cell in our DFT code (40 atoms): 318 s on 8 vCPUs (Intel Xeon).", "HSE06 band edges of the host in our DFT code (40 atoms): 151 s on 8 vCPUs (Intel Xeon).", "DD-RSH-CAM single point, with a search for lower states, in our DFT code, 2 runs (80 atoms): 292 to 528 s each on 8 vCPUs (AMD EPYC).", "DD-RSH-CAM relaxation, with a search for lower states, in our DFT code, 6 runs (80 atoms): 414 to 11,817 s each on 8 vCPUs (AMD EPYC, Intel Xeon).", "DD-RSH-CAM band edges of the host in our DFT code (40 atoms): 93 s on 16 vCPUs (AMD EPYC).", "DD-RSH-CAM relaxation of the host's own cell in our DFT code (40 atoms): 278 s on 8 vCPUs (AMD EPYC).", "DD-RSH-CAM band edges of the host in our DFT code (40 atoms): 675 s on 8 vCPUs (Intel Xeon).", "HSE06 single point of a reference in our DFT code, 2 runs (1 to 2 atoms): 19 to 32 s each on 8 vCPUs (AMD EPYC).", "r²SCAN single point, with a search for lower states, in our DFT code, 6 runs (80 atoms): 51 to 596 s each on 8 vCPUs (AMD EPYC, Intel Xeon).", "r²SCAN single point of a reference in our DFT code, 2 runs (1 to 2 atoms): 4 to 11 s each on 8 vCPUs (AMD EPYC, Intel Xeon).", "G₀W₀ of the host in our DFT code (40 atoms): 73 s on 16 vCPUs (Intel Xeon).", "G₀W₀ of a doped supercell in our DFT code (80 atoms): 130 s on 16 vCPUs (AMD EPYC)."]}